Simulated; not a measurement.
{"formula": "Zn2SiTe4", "space_group": "P-42m", "property": "orbital make-up of the electronic states", "method": {"name": "r²SCAN+rVV10, with Löwdin's projections of the states", "program": "our DFT code", "known_error": "In our tests on 61 crystals, our DFT code and VASP agreed within 0.05 eV on a centre and 1 point on a share nine times in ten, but another choice of orbitals often changes a share by 10 to 60% of itself, and typically moves a centre by 0.1 eV, or by 0.3 for an early metal's d and 0.7 for a metal's p."}, "notes": ["Our DFT code projects the states on free atoms' orbitals, made orthogonal by Löwdin's method, and our own script averages over energy, so counts and shares are approximate.", "A shell's centre is the mean energy of the middle 80% of its filled states, over all its element's atoms, and its marks are the means around their 10% and 90% points. Its count includes its share of the bonds, so a formally empty shell has one too.", "In our tests against measurement (in arXiv:1505.05245 and arXiv:2007.11150), r²SCAN put the d states of Zn and Cd 1.6 to 3.2 eV too high.", "Energies are from the valence-band top, and states are counted down to −17 eV. A shell may have gaps between its marks, so its centre is a mean and needn't be a level. Weight in a distant band can pull a mark far out, and the centre too.", "The shares of the highest filled and the lowest empty state are means over any states that are degenerate with them. Those within 0.3 eV can differ, since a flatter band nearby can outweigh that state.", "These states are calculated without spin–orbit coupling, which would split Te 5p, and could mix or swap the make-up of the band edges."], "caution": "Some of these results are doubtful; see the notes after them.", "values": {"filled_shells": {"Zn 3d": {"electrons_per_atom": 10.0, "centre_eV": -7.22, "lower_mark_eV": -7.4, "upper_mark_eV": -7.0}, "Si 3p": {"electrons_per_atom": 2.5, "centre_eV": null, "lower_mark_eV": null, "upper_mark_eV": -2.7}, "Te 5s": {"electrons_per_atom": 1.9, "centre_eV": -11.07, "lower_mark_eV": -12.7, "upper_mark_eV": -5.9}, "Te 5p": {"electrons_per_atom": 4.6, "centre_eV": -2.6, "lower_mark_eV": -5.6, "upper_mark_eV": -0.8}}, "shares_within_0.3_eV_of_the_valence_band_top_percent": {"Te 5p": 92, "Zn 3d": 2, "Si 3p": 1, "Te 5s": 1, "the rest": 5}, "shares_within_0.3_eV_of_the_conduction_band_bottom_percent": {"Te 5p": 50, "Si 3p": 3, "Te 5s": 1, "the rest": 46}, "shares_of_the_highest_filled_state_percent": {"Te 5p": 95, "Zn 3d": 2, "Si 3p": 1, "the rest": 2}, "shares_of_the_lowest_empty_state_percent": {"Te 5p": 48, "Te 5s": 1, "the rest": 51}}, "structure": {"cell": {"a": 6.43, "c": 5.267}, "sites": [["Zn", "2e", 0.5, 0, 0], ["Si", "1a", 0, 0, 0], ["Te", "4n", 0.2324, 0.2324, 0.2662]], "relaxed_in": "r²SCAN+rVV10", "starting_structure": "a calculated one from the Alexandria database"}, "ground_state": {"method": "r²SCAN+rVV10", "program": "our DFT code", "energy_above_hull_meV_per_atom": 123, "magnetic_order": "none"}, "notes_on_the_results": {"notes": ["Part of Si 3p lies far down, among the s bands, which pull its lower mark down to −11.5 eV, and can pull its centre too, which comes out at −5.58 eV, so neither is given as a value.", "The rest of the states lies in shells that aren't named, such as most elements' outer s, or in no orbital, as between the atoms. At the conduction-band bottom it is so large that the named shells are a poor description. Most metals' empty p shells aren't projected on, so their neighbours' counts and shares take in part of that weight.", "The remaining notes are on the crystal's structure and ground state.", "In r²SCAN+rVV10, a gap as narrow as this crystal's is often half the real one, or less."]}, "run_times": {"this_property": ["Our DFT code, r²SCAN+rVV10 single point with density of states (7 atoms, 252 k-points, 891-point k-mesh for the density of states): 28 s on 16 vCPUs (Intel Xeon)."]}}